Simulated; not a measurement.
{"formula": "BaLaCuTe3", "space_group": "Cmcm", "property": "spin–orbit splittings at the band edges", "method": {"name": "r²SCAN with spin–orbit coupling", "program": "dft", "known_error": "In our tests on 11 semiconductors with no atom heavier than tellurium, r²SCAN's split-off energies were typically 5% under the measured ones (in Carrier and Wei, arXiv:cond-mat/0403409), while its gaps are usually too narrow, and its spin splittings have had only one test against measurement (Sakano et al., arXiv:1205.3005)."}, "notes": ["The bands, and so the gap, were made self-consistent with spin–orbit coupling, with no atom moved.", "The crystal has an inversion, which with time reversal keeps every level twofold, so no band's spins are split.", "Coordinates of k are in the reciprocal axes of the conventional cell.", "The remaining notes are on the crystal's structure and ground state.", "A measured crystal that otherwise matches it is reported with a distortion to a lower symmetry, which the calculated one lacks.", "r²SCAN+rVV10 puts Cu's and Ag's filled d levels too high, so such a compound's gap is typically 0.6 to 1.1 eV too narrow, and can close.", "With spin–orbit coupling a gap in r²SCAN+rVV10 is usually too narrow, so it needn't be nearer the real one than the gap without."], "values": {"r²SCAN_gap_without_the_coupling_eV": 1.03, "r²SCAN_gap_with_the_coupling_eV": 0.86, "valence_top_at": "Γ", "conduction_bottom_at": "zone-boundary point k = (0, 1, 0)", "valence_spin_splitting_meV": 0, "valence_spin_splitting_coefficient_α_eV_Å": 0, "conduction_spin_splitting_meV": 0, "conduction_spin_splitting_coefficient_α_eV_Å": 0}, "structure": {"cell": {"a": 4.524, "b": 14.792, "c": 11.868}, "sites": [["Ba", "4c", 0, 0.2527, 0.25], ["La", "4a", 0, 0, 0], ["Cu", "4c", 0, 0.5336, 0.25], ["Te", "4c", 0, 0.9303, 0.25], ["Te", "8f", 0, 0.3582, 0.5721]], "relaxed_in": "r²SCAN+rVV10", "starting_structure": "a calculated one from the Open Quantum Materials Database"}, "ground_state": {"method": "r²SCAN+rVV10", "program": "dft", "energy_above_hull_meV_per_atom": 0, "magnetic_order": "none"}, "notes_on_the_results": {"notes": ["Without the coupling, the valence edge at Γ has three levels within 55 meV. With it, the second pair of levels there lies 49 meV lower than the first, and the third 505 meV lower. The closest fit to one threefold level has a split-off energy of 479 meV. That doesn't count as a value, since without the coupling another level lies 571 meV lower, and the coupling here may be strong enough to mingle the two.", "Without the coupling, the conduction edge isn't a threefold level that lies clear of the other bands, so it gets no split-off energy."]}, "run_times": {"this_property": ["r²SCAN single point, 2 runs (12 atoms): 16 s (24 k-points) and 30 s (96 k-points) on 4 vCPUs (AMD EPYC).", "r²SCAN single point with band energies (12 atoms, 24 k-points, bands at 49 k-points): 12 s on 16 vCPUs (AMD EPYC).", "r²SCAN single point with band energies (12 atoms, 24 k-points, bands at 8 k-points): 18 s on 4 vCPUs (AMD EPYC).", "r²SCAN+SOC single point with band energies (12 atoms, 24 k-points, with a search for the band edges over many further k-points): 46 s on 16 vCPUs (AMD EPYC).", "Together these used 20 vCPU-minutes."]}}